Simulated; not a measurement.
{"formula": "Sc8Fe2Rh", "space_group": "C2/m", "property": "electric field gradients and quadrupole couplings", "method": {"name": "r²SCAN", "program": "dft", "known_error": "In our tests on 74 crystals, none a known magnet or with a U, 83 quadrupole couplings lay typically 10% from the measured ones, but small ones can be far off, and in four salts with nearly degenerate d orbitals Fe's Mössbauer splittings were mostly 1.6 to 3 times too large."}, "notes": ["The gradients are for atoms at rest. Vzz is the tensor's principal value of largest size. A coupling is the size of eQVzz/h, for the isotope's tabulated quadrupole moment Q (Stone, IAEA, INDC(NDS)-0833, 2021). A site's number counts its element's sites in the structure's order.", "The gradients are those of the magnetic state, whose order, uneven filling of the orbitals or slight distortion can give a site a gradient or an asymmetry that the structure's symmetry forbids. Where it makes a site's atoms differ, the largest is given. An NQR line leaves out the hyperfine field of that order, which would split it.", "The remaining notes are on the crystal's structure and ground state.", "r²SCAN puts the magnetic metals Cr, Fe and Co too low in energy beside many of their compounds, so one that has been made can seem unstable, most of all where that element is among its competing phases.", "r²SCAN can give a metal moments that are too large, or that the real one lacks, and can choose the wrong order."], "caution": "Some of these results are doubtful; see the notes after them.", "values": {"sites": {"Sc1": {"Vzz_1e21_V_per_m2": -3.33, "asymmetry": 0.93, "Vzz_axis": "along c", "isotope": "45Sc", "quadrupole_coupling_size_MHz": 17.7, "highest_NQR_line_MHz": 3.44}, "Sc2": {"Vzz_1e21_V_per_m2": 2.65, "asymmetry": 0.59, "Vzz_axis": "at 76° to its shortest bond (to Rh)", "isotope": "45Sc", "quadrupole_coupling_size_MHz": 14.1, "highest_NQR_line_MHz": 2.91}, "Sc3": {"Vzz_1e21_V_per_m2": 2.51, "asymmetry": 0.79, "Vzz_axis": "at 72° to its shortest bond (to Fe)", "isotope": "45Sc", "quadrupole_coupling_size_MHz": 13.4, "highest_NQR_line_MHz": 2.67}, "Fe": {"Vzz_1e21_V_per_m2": -0.15, "asymmetry": 0.35}, "Rh": {"Vzz_1e21_V_per_m2": -21.8, "asymmetry": 0.77}}}, "structure": {"cell": {"a": 7.854, "b": 11.695, "c": 5.188, "beta": 108.54}, "sites": [["Sc", "4g", 0, 0.2167, 0], ["Sc", "4i", 0.3627, 0, 0.1867], ["Sc", "8j", 0.2022, 0.131, 0.5995], ["Fe", "4h", 0, 0.3134, 0.5], ["Rh", "2a", 0, 0, 0]], "relaxed_in": "r²SCAN", "starting_structure": "a calculated one from the Alexandria database"}, "ground_state": {"method": "r²SCAN", "program": "dft", "energy_above_hull_meV_per_atom": 154, "magnetic_order": "antiferromagnetic"}, "notes_on_the_results": {"notes": ["At Fe and Rh, a coarser mesh of k-points may change the gradient by up to a quarter, or by 0.04 × 10²¹ V/m² where it is small.", "Where the asymmetry is near 1, Vzz's sign and axis say little."]}, "run_times": {"this_property": ["r²SCAN single point with electric field gradients, 2 runs (22 atoms, spin-polarised): 2.7 min (420 k-points) and 2.9 min (245 k-points) on 16 vCPUs."]}}